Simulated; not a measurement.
{"formula": "La3YS6", "space_group": "R-3", "property": "band gap", "method": {"name": "HSE06, without phonons or spin–orbit coupling, but for the values that name the coupling", "program": "dft", "known_error": "In our tests on 150 semiconductors to which it gave 1 to 4 eV, HSE06 missed the measured gap by 0.3 eV on average, and was up to about 1 eV too narrow in ionic ones."}, "values": {"band_gap_eV": 3.72, "gap_type": "direct", "valence_top_at": "Γ", "conduction_bottom_at": "Γ", "least_direct_gap_eV": 3.72, "band_gap_with_spin_orbit_eV": 3.69}, "structure": {"cell": {"a": 11.959, "c": 13.935}, "sites": [["La", "18f", 0.0475, 0.2698, 0.2012], ["Y", "3a", 0, 0, 0], ["Y", "3b", 0, 0, 0.5], ["S", "18f", 0.0242, 0.2083, 0.4003], ["S", "18f", 0.0308, 0.1909, 0.8807]], "relaxed_in": "r²SCAN+rVV10", "starting_structure": "a calculated one from the Alexandria database"}, "ground_state": {"method": "r²SCAN+rVV10", "program": "dft", "energy_above_hull_meV_per_atom": 64, "band_gap_eV": 3.08, "magnetic_order": "none"}, "notes_on_the_results": {"notes": ["The gap with spin–orbit coupling is HSE06's, less the 0.03 eV that the coupling takes from the gap in r²SCAN on this structure."]}, "run_times": {"this_property": ["HSE06 single point with band energies (20 atoms, 3×3×3 k-mesh, bands at 3 k-points): 38 s on 16 vCPUs (AMD EPYC).", "r²SCAN single point (20 atoms, 3×3×3 k-mesh): 15 s on 4 vCPUs (AMD EPYC).", "r²SCAN single point (20 atoms, 81 k-points): 8 s on 16 vCPUs (AMD EPYC).", "r²SCAN single point with band energies (20 atoms, 3×3×3 k-mesh, bands at 34 k-points): 17 s on 16 vCPUs (AMD EPYC).", "r²SCAN single point with band energies (20 atoms, 3×3×3 k-mesh, bands at 4 k-points): 13 s on 4 vCPUs (AMD EPYC).", "r²SCAN+SOC single point with band energies (20 atoms, 3×3×3 k-mesh, with a search for the band edges over many further k-points): 29 s on 16 vCPUs (AMD EPYC).", "Together these used 26 vCPU-minutes.", "Of these, the runs added for a study of the band edges with spin–orbit coupling (methods run: r²SCAN, r²SCAN+SOC) used 16 vCPU-minutes.", "A calculation may also rest on runs that weren't added for it."]}}